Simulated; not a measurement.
{"material": "amorphous As₂₅Ge₂₄Te₅₁", "family": "infrared chalcogenide glasses", "design": {"base": "Te", "second": "As", "second_percent": 25, "third": "Ge", "third_percent": 24, "fourth": null, "fourth_percent": 0}, "nominal_atomic_percent": {"As": 25.0, "Ge": 24.0, "Te": 51.0}, "method": "One cell of this glass, which learned potentials quenched from the melt and DFT then relaxed. One cell's values scatter about the glass's. The melts were cooled under a load, which was chosen to bring six trial glasses near their measured densities. So fast a quench leaves more disorder than a real glass has, and the composition may really crystallise or unmix. VASP then calculated the cells in r²SCAN+rVV10 at one k-point, without spin. A learned potential proposes how the ions follow a strain or a field, and directions in which it slides are pinned. That can leave one cell's modulus a fifth too high. The moduli are Voigt's averages, an upper bound. Neighbours are counted within 0.4 Å of the sum of their covalent radii but not across four-membered rings, and their means are over the atoms. The mean bond length averages each kind of bond's median. The formation energy is from the elements' crystals and molecules, with no correction. The electrons' responses are plain r²SCAN's. The spectrum is of independent electrons on a finer mesh, with the empty bands raised by HSE06's shift. Tauc's line is fitted where α is 100,000 to 400,000 per cm. The index is at 1550 nm, from that spectrum alone. The index leaves out the defects' absorption, below the Tauc gap or under 0.25 eV in r²SCAN. A nearly gapless cell's index can be a fifth from the others'.", "check_against_measurements": {"summary": "Against measurements on chalcogenide films and glasses, this method's mean error, and its root-mean-square error in a change, were: density 3% low and 4% (32 cases, and 1 with no value); Young's modulus 14% low and 20% (32 cases); index 7% high and 11% (18 cases); dielectric constant κ 4% high and 24% (8 cases, and 2 with no value); Tauc gap 22% low and 29% (27 cases). Over amorphous materials of all sorts, they were 1% high and 2% for 50 bond lengths, and 1% high and 13% for 53 coordination numbers. Between like materials the Tauc gap did no better than predicting no change. There were too few cases to judge dielectric constant κ. No formation energy or thermal conductivity was compared.", "properties": {"density": {"bar": "met", "least_change_taken_as_resolved": "10%"}, "Young's modulus": {"bar": "missed, with an error in a change of 20%, against a bar of 13% and 44% for predicting no change", "least_change_taken_as_resolved": "22%"}, "refractive index": {"bar": "missed, with an error in a change of 11%, against a bar of 3.5% and 22% for predicting no change", "least_change_taken_as_resolved": "13%"}, "mean bond length": {"bar": "missed, with an error in a change of 2.7% among films, against a bar of 2% and 22% for predicting no change", "least_change_taken_as_resolved": "4%"}, "mean coordination number": {"bar": "missed, with an error in a change of 13% (15% among films), against a bar of 10% and 69% for predicting no change", "least_change_taken_as_resolved": "17%"}}, "failed": {"Tauc gap, between like materials": "an error in a change of 29%, against a bar of 9% and 24% for predicting no change"}}, "atoms_in_the_cell": {"As": 24, "Ge": 23, "Te": 49}, "density_g_per_cm3": 5.322, "youngs_modulus_gpa": 24.007, "mean_coordination": 2.75, "mean_bond_length_angstrom": 2.619, "formation_energy_ev_per_atom": 0.068, "static_dielectric_constant": 22.613, "refractive_index": 4.365, "tauc_gap_ev": 0.614, "bulk_modulus_gpa": 17.852, "shear_modulus_gpa": 9.408, "electronic_dielectric_constant": 14.761, "hse06_gap_between_levels_at_gamma_ev": 0.874, "failures": [], "structure_from_the_learned_potential": {"cubic_cell_side_angstrom": 14.419, "positions_angstrom": {"As": [[5.332, 5.264, 11.893], [7.845, 7.655, 5.89], [13.933, 5.706, 13.259], [12.917, 3.468, 12.644], [0.735, 7.634, 6.184], [7.241, 8.756, 8.032], [4.202, 0.006, 9.415], [8.292, 10.614, 11.644], [9.438, 10.983, 3.036], [7.696, 9.996, 14.045], [5.493, 2.91, 12.607], [6.342, 12.246, 2.526], [13.353, 0.347, 1.406], [5.71, 6.502, 6.322], [10.311, 7.958, 9.598], [2.942, 11.496, 3.558], [12.441, 7.143, 11.919], [1.393, 7.282, 10.221], [11.177, 4.063, 10.941], [9.446, 9.928, 8.423], [6.28, 1.241, 9.946], [8.292, 11.971, 0.972], [7.222, 10.383, 3.941], [7.714, 11.669, 6.002]], "Ge": [[4.477, 6.665, 3.176], [10.973, 0.012, 5.362], [3.649, 2.934, 4.127], [12.825, 0.351, 12.391], [11.268, 6.993, 7.414], [4.841, 12.064, 9.166], [3.115, 2.226, 12.343], [5.944, 11.307, 11.311], [11.005, 3.062, 14.197], [12.855, 2.792, 7.315], [2.403, 9.391, 11.034], [3.184, 1.744, 7.476], [9.9, 9.025, 0.042], [7.251, 1.619, 6.107], [4.109, 4.701, 9.87], [5.456, 3.672, 0.501], [13.1, 9.496, 12.4], [12.535, 0.812, 8.764], [0.067, 3.774, 5.702], [0.647, 0.24, 4.339], [8.572, 5.266, 3.0], [3.122, 4.567, 0.593], [11.556, 12.604, 12.101]], "Te": [[5.924, 7.78, 1.378], [10.12, 6.827, 13.106], [2.394, 11.126, 9.092], [14.105, 8.446, 8.473], [9.017, 13.106, 11.705], [1.094, 14.403, 6.838], [1.028, 9.884, 2.735], [0.078, 0.069, 10.264], [5.18, 11.637, 6.61], [4.331, 10.937, 1.412], [12.883, 13.237, 3.597], [5.869, 4.672, 4.34], [11.789, 10.911, 14.278], [14.222, 9.898, 5.188], [1.968, 3.235, 10.222], [10.23, 8.516, 2.545], [10.853, 9.627, 6.244], [2.38, 13.875, 2.566], [10.9, 0.516, 0.515], [12.799, 4.848, 8.926], [1.105, 9.875, 13.231], [9.212, 5.488, 6.414], [10.796, 2.646, 5.749], [10.506, 1.616, 10.255], [3.54, 6.981, 8.752], [7.73, 14.403, 8.199], [7.388, 5.493, 0.41], [5.855, 13.492, 12.833], [11.16, 4.42, 2.039], [2.077, 5.925, 2.514], [13.402, 6.118, 1.336], [0.017, 2.594, 3.409], [8.662, 2.561, 2.799], [4.737, 9.201, 12.206], [3.181, 13.985, 11.871], [13.27, 6.06, 5.154], [2.527, 4.286, 6.312], [0.099, 13.329, 13.982], [5.88, 3.441, 8.419], [4.178, 8.317, 5.138], [7.9, 7.065, 9.898], [11.685, 13.094, 7.518], [1.701, 2.444, 0.097], [12.451, 10.889, 10.298], [3.148, 6.219, 13.003], [8.703, 3.098, 13.045], [6.065, 1.646, 1.967], [4.725, 0.772, 5.412], [8.368, 13.945, 4.612]]}}, "structure_relaxed_by_dft": {"cubic_cell_side_angstrom": 14.476, "positions_angstrom": {"As": [[5.285, 5.353, 11.867], [8.107, 7.06, 6.244], [14.165, 5.698, 13.217], [13.001, 3.396, 12.788], [0.96, 7.833, 6.188], [7.31, 8.504, 8.144], [3.802, 0.202, 9.341], [8.218, 10.744, 11.518], [9.665, 11.125, 2.8], [7.708, 10.057, 13.936], [5.414, 3.034, 12.676], [6.485, 12.287, 2.525], [12.939, 0.441, 1.581], [5.818, 6.097, 6.451], [10.526, 8.333, 9.804], [2.97, 11.656, 3.621], [12.644, 7.186, 11.886], [1.427, 7.365, 10.223], [11.275, 4.121, 11.151], [9.377, 9.978, 8.316], [5.994, 1.296, 9.839], [8.296, 12.043, 0.814], [7.572, 10.535, 3.967], [8.131, 11.905, 5.975]], "Ge": [[4.536, 6.613, 3.297], [11.172, 0.495, 5.237], [3.652, 1.876, 3.373], [12.71, 0.472, 12.375], [11.537, 7.064, 7.755], [4.783, 12.392, 9.004], [3.07, 2.15, 12.654], [5.885, 11.572, 11.158], [11.069, 3.141, 14.366], [12.777, 3.03, 7.523], [2.465, 9.541, 10.862], [3.22, 0.885, 7.011], [9.956, 9.093, 14.35], [7.338, 1.614, 6.066], [4.027, 4.628, 9.911], [5.385, 3.778, 0.518], [13.223, 9.626, 12.257], [12.392, 0.967, 8.818], [0.192, 3.58, 6.012], [0.387, 0.086, 4.298], [8.239, 5.373, 3.228], [3.113, 4.813, 0.649], [11.58, 12.675, 11.988]], "Te": [[5.904, 7.793, 1.433], [10.357, 6.839, 13.127], [2.473, 11.097, 8.781], [14.254, 8.533, 8.463], [9.078, 13.193, 11.563], [0.997, 13.97, 6.744], [1.101, 10.052, 2.722], [14.357, 0.109, 10.289], [5.628, 11.447, 6.686], [4.445, 10.917, 1.589], [12.734, 13.109, 3.539], [5.835, 4.448, 4.314], [11.868, 10.945, 14.167], [14.051, 9.793, 5.003], [2.021, 3.012, 10.397], [10.25, 8.598, 2.383], [10.615, 9.422, 6.085], [2.244, 14.012, 2.489], [10.608, 0.592, 0.484], [13.002, 4.969, 9.275], [1.158, 10.223, 13.018], [9.331, 5.253, 7.788], [10.642, 3.349, 5.974], [10.331, 1.882, 10.181], [3.313, 6.738, 8.515], [7.703, 0.076, 8.259], [7.414, 5.533, 0.541], [5.877, 13.586, 12.871], [11.299, 4.454, 2.144], [2.066, 6.042, 2.659], [13.585, 6.315, 1.158], [14.103, 2.513, 3.701], [9.025, 2.861, 2.943], [4.792, 9.346, 11.979], [3.129, 13.977, 12.859], [13.843, 5.989, 5.223], [2.728, 3.464, 6.678], [14.391, 13.827, 14.149], [5.941, 3.555, 8.453], [4.678, 8.219, 5.363], [8.152, 7.122, 10.243], [11.465, 13.446, 7.429], [1.611, 2.735, 0.29], [12.483, 11.013, 10.122], [3.131, 6.368, 13.028], [8.739, 3.146, 13.222], [5.779, 1.548, 1.732], [4.98, 0.283, 5.148], [8.648, 14.201, 4.51]]}}, "run_times": ["melt and quench on a learned NEP in LAMMPS, and an anneal on PET-MAD-S 1.6, 6 runs (96 to 104 atoms): 927 to 1,363 s each on 4 vCPUs (AMD EPYC, Intel Xeon).", "r²SCAN+rVV10 relaxation in VASP, 6 runs (96 to 104 atoms): 539 to 1,851 s each on 16 vCPUs (AMD EPYC).", "r²SCAN response to a field in VASP, 4 runs (96 to 104 atoms): 1,573 to 3,068 s each on 16 vCPUs (AMD EPYC, Intel Xeon).", "r²SCAN+rVV10 force constants in VASP, 4 runs (96 to 104 atoms): 568 to 845 s each on 16 vCPUs (AMD EPYC, Intel Xeon).", "r²SCAN+rVV10 elastic constants in VASP, 6 runs (96 to 104 atoms): 710 to 1,545 s each on 16 vCPUs (AMD EPYC, Intel Xeon).", "HSE06 levels in VASP, 4 runs (96 to 104 atoms): 160 to 294 s each on 16 vCPUs (AMD EPYC).", "r²SCAN optical spectrum in VASP, 4 runs (96 to 104 atoms): 364 to 485 s each on 16 vCPUs (AMD EPYC, Intel Xeon)."]}